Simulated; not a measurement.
{"what": "the Ga 2p XPS line, atom by atom", "series": ["the Ga 2p line in this stack, by the atom's bonds and depth, with typical atoms of the commonest and the most unlike bondings", "the core lines of Si₃N₄ on the polar faces of Al₀.₂₅Ga₀.₇₅N and of stacks of the same bonding, by the channel's share of Al", "the Ga 2p line of Ga in each bonding at an interface, from that of the Al₀.₂₅Ga₀.₇₅N there, by the stack"], "stack": "Si₃N₄ on the polar faces of Al₀.₂₅Ga₀.₇₅N", "model": "The clean cell has 292 atoms and is 11.5 × 11.5 Å in the plane. It repeats 12 Å of Al₀.₂₅Ga₀.₇₅N and 11 Å of amorphous Si₃N₄, with no vacuum. In the plane the Al₀.₂₅Ga₀.₇₅N has r²SCAN's lattice constant of GaN (a = 3.184 Å). About a quarter of each plane's cations are Al, at random, but its band edges are an ordered alloy's. The film is one small network of about 3.0 g/cm³, which stands in for the glass. 10% of its atoms are H, which its band edges and permittivity leave out. Interface 1 has ten Ga–N and three Al–N bonds to the film. Interface 2 has seven N–Si bonds to the film, with three threefold N atoms left unbonded to it. Both faces' bonding was chosen by counting electrons, to fill every bond and to offset the crystal's polarisation. In r²SCAN the highest filled level, which lies mostly on N in the film, is 0.5 eV over the channel's valence edge. The cell has one twofold N atom, five fourfold N atoms and one fivefold Si atom. The cell has the bonds of a model of Si₃N₄ on the polar faces of GaN. That is one of 48 networks that were annealed by switching bonds under a model of springs, with 21 H atoms on chosen sorts of site. The learned potential PET-MAD relaxed the lowest, and r²SCAN chose among eight for a low energy, a clean gap, a small field in the channel and a usual density. The cell was aged until 47 anneals and pushes with PET-MAD proposed nothing that r²SCAN put 0.01 eV lower. r²SCAN then relaxed its atoms and its period. A real interface has many local structures, and this is only one.", "method": "XPS binding energies by ΔSCF in VASP 6.6.1, with plane waves to 420 eV and PAW potentials, in the screened hybrid HSE06, the meta-GGA r²SCAN and the GGA PBEsol, each self-consistent. A binding energy is the total energy with one core electron taken from one atom, less the ground state's, with the atoms held. The valence electrons relax about the hole. The hole is spherical and has no spin, and the other core electrons are frozen, so there are no multiplets, spin–orbit splittings, satellites or widths. The structures were relaxed beforehand in our DFT code's HSE06. The runs have the one k-point (¼, ¼, ¼). The electron leaves the cell, and the hole's periodic images are removed by this study's own solution of Komsa and Pasquarello's model, with the layers' calculated optical permittivities. That leaves a lone hole at its nearest interface, with the thick layer on each side going on for ever, and with any layer of under 8.5 Å between them as it is. No layer has free carriers. The PAW files are Al_GW, Ga_d, H, N and Si_GW. VASP's warning from BRMIX comes once, as a charged cell's run starts from neutral atoms' densities, and is harmless there. Where mixing didn't settle, a run went on by direct minimisation, and any error from FEXCP is that first try's.", "known_errors": "Against measurements, this study's HSE06 values (r²SCAN's at metals) were off on average by 0.32 eV (28.4%) in 55 shifts of atoms at interfaces or defects (with the right sign in 50 of the 51 of 0.3 eV or more), 0.33 eV (12.1%) in 16 shifts between layers (with the right sign in 16 of the 16 of 0.3 eV or more) and 0.42 eV (42% of a typical shift of 1 eV) in 38 lines counted from another element's or from a metal's Fermi level. Our marks are 25% with nine right signs in ten for each of the first two groups, and 0.5 eV for the third. By those, the first misses. Without GeO₂'s values, whose miss led us to change Ge's PAW file, the first group was 0.29 eV (26.6%) off, and the first misses. 49 more measured values have no calculated one. A measured peak's assignment to a bonding is itself often inferred, and some were measured on another shell, as Ga's and Ge's 3d. Of the shifts in the first two groups, Ga's 6 were 0.39 eV (55%) off, too small. As a test of the frozen core, HSE06's shifts between gas molecules were set against all-electron ΔSCF in PySCF: Ga 2p was, on average over 2 shifts, 0.08 eV (5%) too large. In r²SCAN, a cell of twice the area moved six shifts in three clean stacks by up to 0.04 eV (4% of a shift of 1 eV), and a 4 × 4 mesh of k-points by up to 0.01. A shift between two layers includes this model's interface dipole. Its error can only be judged from the band offsets, which have the functional's own error too. In our DFT code's HSE06 its barrier for holes from Al₀.₂₅Ga₀.₇₅N into amorphous Si₃N₄, at its (0001) face, is 0.83 eV (19% of the latter layer's calculated gap) under one laboratory's measurement.", "conventions": "A shift is positive where the binding energy is higher, and counts from a layer's mean line in the clean stack: Ga 2p from that of the Al₀.₂₅Ga₀.₇₅N. A mean line is that of the layer's regular inner atoms, with their mean initial state and the mean screening of up to three of them. A shift's initial-state part is that of the core's Kohn–Sham level in the ground state, and its final-state part is the rest, which comes from how the hole is screened. Each binding energy is calculated as a difference from the same line in a gas. A shift uses no measured value. The valence edge of Al₀.₂₅Ga₀.₇₅N is its bulk's, at the layer's middle in the clean stack, in each functional's own bands, and a crystal's includes spin–orbit coupling. Its distance from this cell's last filled level is our DFT code's, with r²SCAN's for PBEsol. A measurement from the Fermi level is higher by that level's height over the edge. An IAO charge is an atom's charge in our DFT code's intrinsic atomic orbitals, in HSE06, without the hole. Atoms keep their numbers in the clean stack. A depth counts from the plane that divides two layers, which an interface's own atoms can lie on either side of. Interface 1 is the metal face, (0001), of Al₀.₂₅Ga₀.₇₅N under Si₃N₄. Interface 2 is the N face, (000-1), of Al₀.₂₅Ga₀.₇₅N under Si₃N₄.", "mean_lines": [{"line": "Ga 2p", "layer": "Al₀.₂₅Ga₀.₇₅N", "inner_atoms": 33, "of_which_a_hole_counts_in_the_mean": 1, "shift_eV": "the zero", "Ga 2p binding energy from the valence edge of Al₀.₂₅Ga₀.₇₅N, less that of gaseous GaCl₃ from the vacuum, eV": {"HSE06": -11.27, "r²SCAN": -10.68, "PBEsol": -10.37}, "standard_deviation_of_their_initial_state_shifts_in_PBEsol_eV": 0.07, "slope_of_the_layer's_initial_state_shifts_along_z_in_PBEsol_eV_per_nm": -0.14, "part of the line that is screening by the other layers, in the continuum model, eV": 0.01}], "atoms_with_a_hole": [{"atom": "Ga85", "place": "5.8 Å into the Al₀.₂₅Ga₀.₇₅N from interface 1", "bonds_angstrom": {"N100": 1.942, "N69": 1.944, "N67": 1.953, "N70": 1.965}, "iao_charge": 0.85, "Ga 2p shift, eV": {"HSE06": 0.0, "r²SCAN": 0.0, "PBEsol": 0.0}, "parts_of_PBEsol's_shift_eV": {"initial_state": 0.0, "final_state": 0.0}}, {"atom": "Ga148", "place": "0.8 Å into the Al₀.₂₅Ga₀.₇₅N from interface 1", "bonds_angstrom": {"N123": 1.931, "N130": 1.943, "N122": 1.949, "N151": 1.964}, "iao_charge": 0.86, "Ga 2p shift, eV": {"HSE06": 0.1, "r²SCAN": 0.11, "PBEsol": 0.1}, "parts_of_PBEsol's_shift_eV": {"initial_state": 0.04, "final_state": 0.06}}, {"atom": "Ga137", "place": "0.6 Å into the Al₀.₂₅Ga₀.₇₅N from interface 1", "bonds_angstrom": {"H160": 1.607, "N121": 1.96, "N124": 1.978, "N132": 1.984}, "iao_charge": 0.7, "Ga 2p shift, eV": {"HSE06": -0.11, "r²SCAN": -0.09, "PBEsol": -0.09}, "parts_of_PBEsol's_shift_eV": {"initial_state": -0.03, "final_state": -0.06}}], "agreement_of_the_functionals_on_those_shifts": {"margin": 0.1, "all methods": {"on_each_atom's_sign": {"agree": 0, "disagree": 0, "too_close_to_tell": 3}, "on_each_pair's_order": {"agree": 1, "disagree": 0, "too_close_to_tell": 2}}, "r²SCAN against HSE06": {"on_each_atom's_sign": {"agree": 0, "disagree": 0, "too_close_to_tell": 3}, "on_each_pair's_order": {"agree": 1, "disagree": 0, "too_close_to_tell": 2}, "mean_difference": 0.01, "mean_absolute_difference_as_percent_of_the_mean_size": null, "mean_absolute_difference_in_changes_between_atoms_as_percent_of_their_mean_size": 9.5}, "PBEsol against HSE06": {"on_each_atom's_sign": {"agree": 0, "disagree": 0, "too_close_to_tell": 3}, "on_each_pair's_order": {"agree": 1, "disagree": 0, "too_close_to_tell": 2}, "mean_difference": 0.00667, "mean_absolute_difference_as_percent_of_the_mean_size": null, "mean_absolute_difference_in_changes_between_atoms_as_percent_of_their_mean_size": 9.5}}, "PBEsol's initial-state shifts of all the Ga atoms, with no hole": [{"layer": "Al₀.₂₅Ga₀.₇₅N", "bonded_to": "three N and one H", "atoms": 1, "mean_eV": -0.03}, {"layer": "Al₀.₂₅Ga₀.₇₅N", "bonded_to": "four N", "atoms": 54, "mean_eV": 0.04, "range_eV": [-0.24, 0.67]}], "median minutes for one hole on 32 CPUs, with each functional starting from the last one's orbitals": {"PBEsol": 4.7, "r²SCAN": 5.3, "HSE06": 46.3}, "run_times": ["single points of the ground state in VASP, in PBEsol, then r²SCAN, then HSE06 (292 atoms): 3,664 s on 32 vCPUs (AMD EPYC).", "single points with a core hole in VASP, in PBEsol, then r²SCAN, then HSE06, 3 runs (292 atoms): 2,676 to 3,497 s each on 32 vCPUs (AMD EPYC, Intel Xeon)."]}